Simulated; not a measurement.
{"material": "amorphous SiO₂/largely crystalline HfO₂ with an oxide layer of 75% Ge and 25% Pm", "family": "dipole layers between amorphous silica and largely crystalline hafnia", "design": {"dopant": "Ge", "codopant": "Pm", "share": 25}, "added_cations_1e14_per_cm2": {"Ge": 5.44, "Pm": 1.81}, "method": "Learned potentials made this structure. NEP89 quenched the two films, and PET-MAD relaxed them, and then, with every mass set to 25 u, melted the middle of the stack at 5000 K, held it at 3200 K for 4.5 ps, cooled it to 1400 K in 9 ps and then to 100 K, and relaxed it. r²SCAN in our DFT code at 500 eV (PAW, Γ point, dipole correction) then relaxed it for up to 12 steps, towards 0.12 eV/Å. Atoms tagged 0 stayed where the potentials put them, and those tagged 2 moved as one body. The undoped stacks' and crystalline oxides' values were calculated beforehand in our DFT code, with the same PAW files. A threshold shift is the vacuum step of a blank, which is the same stack with a layer of HfO₂, less this stack's. The learned potential is poor for open 4f shells, so it melted La in place of Pm, and only the DFT relaxation tells the two apart. There Pm is trivalent, with its 4f electrons held in the core, so their levels are left out of the gap.", "check_against_measurements": "This method missed its check: for six elements, differences between mean shifts were 0.32 V off, where 0.25 was allowed and predicting no change gives 0.44. That supports a large change's direction, and not its size. The other quantities are unchecked. No measured shift was compared for Ge. No measured shift was compared for Pm.", "limits": "There is no silicon channel, gate metal or fixed charge, and the layer was put at the interface by hand. The potentials have no explicit long-range electrostatics. PET-MAD's energies favour large dipoles more than r²SCAN's do, so it probably exaggerates differences between layers. The slab's free faces can set its gap. The melt's height is fixed by an assumed volume for each oxide, which the added thickness mostly repeats.", "note": "This is one small glass. Its step scatters from glass to glass by 0.6 to 1.2 V, depending on the layer, so only the mean of many is a prediction. A state's shares are as our DFT code divides it among the atoms, and another division would give other shares.", "caution": "Some of these results are doubtful; see the notes after them.", "zero_of_the_shifts": "The blank only adds HfO₂ to HfO₂, which should shift nothing, yet its vacuum step lies 0.26 ± 0.05 V from that of the stack with no layer, for an unknown cause. So the zero of these shifts is unsure by about that much, and those from the blank were mostly more negative than the measured ones. This layer's mean shift is negative from the blank and positive from the stack with no layer, so the calculation doesn't show which way it moves a threshold.", "threshold_shift_of_all_cells_V": {"mean": -0.128, "standard_error": 0.075, "cells": 126, "mean_from_the_stack_with_no_layer": 0.147}, "r2SCAN": {"vacuum_step_hafnia_less_silica_eV": -1.27, "slab_gap_eV": 2.924, "highest_filled_state_shares": {"O": 0.95, "Si": 0.02, "Hf": 0.0, "Ge": 0.01, "Pm": 0.02}, "lowest_empty_state_shares": {"O": 0.58, "Si": 0.0, "Hf": 0.03, "Ge": 0.38, "Pm": 0.01}, "threshold_shift_V": -0.357, "largest_force_left_eV_per_angstrom": 0.634, "dopants": {"Ge": {"effective_coordination_number": 3.77, "oxygen_bond_angstrom": 1.744, "share_of_its_oxygens_on_Si": 0.35, "share_of_its_oxygens_on_Hf": 0.29}, "Pm": {"effective_coordination_number": 5.16, "oxygen_bond_angstrom": 2.422, "share_of_its_oxygens_on_Si": 0.2, "share_of_its_oxygens_on_Hf": 0.7}}, "Si_O_Si_bridges": 43, "oxygens_on_one_Si": 10, "O_O_bonds": 0}, "structure_from_the_learned_potentials": {"cell_angstrom": [10.5, 10.5, 29.0], "elements": "O O O Si O Si Si Si O O O O O O Si O Si Si O O O O O O Si O Si O O Si Si Si O Si O O O Si Si O O O O O O O O Si O O O Si O Si O O O O O O Si O Si O Si O Si O Si O Si O O O O O O O Hf O O O O O O Hf Hf Hf O Hf O Hf O O Hf O O O O O O O O O O Hf O O Hf O O O O Hf O Hf Hf O O O O Hf O Hf O O Hf O O O Hf Hf O O Hf Hf Hf Hf O Hf Hf O O Hf O O O Ge Ge Ge O Ge Ge O O O O O O O Pm Ge O O O O Pm", "tags": "10100011111111100111100011000101010111110011101110101110000000100111000011211211212212221111122212121121122211221111222221211221111121222221222111111111111111111111111", "positions_angstrom": [[5.161, 7.768, 11.59], [4.009, 0.845, 5.721], [1.64, 2.68, 12.896], [4.506, 9.771, 5.836], [3.148, 3.468, 6.188], [2.521, 4.906, 6.785], [3.126, 5.009, 9.741], [9.201, 2.977, 9.287], [5.511, 10.348, 12.114], [8.79, 8.545, 9.697], [9.64, 2.48, 13.051], [1.075, 9.857, 12.729], [1.731, 5.692, 10.254], [7.07, 7.252, 16.119], [4.62, 0.166, 14.783], [4.399, 2.02, 8.081], [7.486, 9.611, 6.027], [4.148, 2.23, 9.695], [3.652, 6.988, 13.893], [3.604, 0.881, 10.387], [7.884, 0.205, 13.414], [7.993, 0.663, 5.886], [10.472, 0.589, 6.27], [8.596, 8.468, 5.613], [4.424, 10.088, 10.92], [7.173, 6.482, 10.582], [9.773, 7.464, 6.169], [3.448, 8.718, 5.125], [9.188, 4.302, 8.298], [1.548, 10.212, 14.295], [3.411, 1.947, 6.784], [8.348, 7.552, 10.909], [0.634, 7.739, 5.279], [0.3, 3.096, 12.089], [2.069, 1.305, 7.442], [3.159, 9.143, 11.324], [1.439, 7.25, 12.335], [7.17, 10.211, 12.058], [0.672, 6.088, 11.479], [7.903, 3.283, 10.162], [2.666, 6.396, 6.077], [0.243, 10.16, 8.666], [7.735, 8.688, 11.921], [3.086, 3.414, 10.007], [0.35, 4.731, 12.255], [9.349, 5.873, 6.096], [5.521, 9.769, 9.747], [1.63, 8.741, 11.675], [0.866, 8.454, 10.256], [8.902, 1.745, 8.164], [5.515, 2.58, 10.444], [9.834, 4.478, 6.81], [4.501, 5.621, 10.366], [6.969, 2.365, 11.075], [10.41, 2.81, 10.435], [1.863, 9.152, 6.965], [10.144, 7.732, 7.746], [6.03, 9.548, 5.254], [9.42, 3.087, 6.004], [0.948, 4.583, 6.959], [9.185, 1.55, 6.564], [3.348, 5.159, 8.142], [5.599, 6.808, 10.331], [7.209, 9.273, 7.59], [2.166, 7.961, 5.85], [7.549, 0.828, 10.924], [10.266, 8.686, 9.078], [9.663, 6.66, 11.191], [1.078, 0.036, 7.326], [4.611, 9.432, 7.434], [5.838, 8.989, 8.388], [5.655, 7.423, 8.777], [0.708, 2.504, 18.071], [3.282, 5.734, 18.172], [1.658, 4.154, 23.823], [6.646, 4.464, 15.407], [8.21, 0.548, 19.545], [4.097, 0.645, 23.873], [1.852, 2.344, 19.699], [8.328, 4.124, 20.061], [1.693, 2.407, 21.866], [5.765, 4.062, 20.142], [1.657, 0.654, 23.819], [6.91, 7.648, 23.824], [0.624, 0.695, 20.281], [5.535, 4.148, 22.35], [0.286, 4.151, 22.347], [8.203, 5.897, 23.447], [0.53, 4.095, 20.181], [7.287, 2.389, 19.663], [1.523, 5.986, 15.221], [1.959, 5.896, 19.722], [10.354, 4.283, 16.306], [4.1, 4.147, 23.874], [5.534, 0.646, 22.351], [9.347, 0.65, 23.875], [2.979, 7.787, 19.601], [1.695, 9.399, 21.865], [3.023, 4.128, 20.031], [9.35, 4.149, 23.873], [1.545, 8.761, 15.021], [0.497, 7.607, 20.268], [9.666, 2.402, 22.057], [8.558, 2.643, 18.069], [4.076, 3.558, 16.235], [8.201, 9.397, 23.449], [9.671, 9.402, 22.06], [4.418, 2.397, 22.06], [7.107, 9.347, 19.66], [3.417, 2.339, 18.403], [6.945, 5.899, 21.864], [9.669, 5.899, 22.054], [5.531, 9.299, 18.341], [4.414, 4.116, 18.489], [8.278, 7.678, 19.987], [9.817, 4.17, 18.469], [8.2, 2.399, 23.45], [4.419, 9.396, 22.057], [6.946, 9.393, 21.866], [6.909, 4.151, 23.82], [1.659, 7.648, 23.817], [5.881, 2.728, 15.869], [1.696, 5.896, 21.861], [9.745, 7.569, 18.546], [0.578, 5.956, 18.313], [4.42, 5.897, 22.057], [0.284, 0.652, 22.35], [5.758, 0.74, 20.166], [3.022, 0.214, 19.418], [5.781, 5.801, 18.231], [1.616, 9.398, 19.776], [4.652, 0.692, 18.401], [9.351, 7.647, 23.87], [0.751, 0.808, 15.186], [0.286, 7.648, 22.345], [5.538, 7.646, 22.35], [2.95, 5.896, 23.446], [2.949, 2.398, 23.448], [4.099, 7.646, 23.874], [7.167, 5.844, 19.725], [2.951, 9.395, 23.448], [6.943, 2.397, 21.867], [6.906, 0.648, 23.82], [4.538, 7.433, 18.325], [6.451, 6.59, 13.525], [8.264, 9.025, 17.816], [5.748, 7.543, 20.206], [7.286, 5.976, 14.936], [8.128, 1.924, 13.727], [5.142, 7.719, 13.384], [7.925, 2.003, 15.439], [10.284, 5.899, 15.653], [8.284, 8.593, 15.976], [4.618, 0.446, 16.397], [0.41, 9.3, 18.222], [3.093, 0.268, 14.21], [3.631, 7.835, 16.58], [9.841, 7.436, 16.418], [7.022, 2.798, 12.632], [5.95, 2.405, 17.975], [9.645, 0.754, 17.396], [2.611, 7.398, 15.257], [8.575, 5.834, 18.235], [5.271, 9.195, 14.383], [8.988, 5.891, 14.434], [5.367, 1.534, 14.339], [1.87, 3.018, 15.18]]}, "structure_after_r2SCAN": {"cell_angstrom": [10.5, 10.5, 29.0], "elements": "O O O Si O Si Si Si O O O O O O Si O Si Si O O O O O O Si O Si O O Si Si Si O Si O O O Si Si O O O O O O O O Si O O O Si O Si O O O O O O Si O Si O Si O Si O Si O Si O O O O O O O Hf O O O O O O Hf Hf Hf O Hf O Hf O O Hf O O O O O O O O O O Hf O O Hf O O O O Hf O Hf Hf O O O O Hf O Hf O O Hf O O O Hf Hf O O Hf Hf Hf Hf O Hf Hf O O Hf O O O Ge Ge Ge O Ge Ge O O O O O O O Pm Ge O O O O Pm", "tags": "10100011111111100111100011000101010111110011101110101110000000100111000011211211212212221111122212121121122211221111222221211221111121222221222111111111111111111111111", "positions_angstrom": [[5.148, 7.612, 11.437], [4.009, 0.845, 5.721], [1.636, 2.457, 12.883], [4.506, 9.771, 5.836], [3.148, 3.468, 6.188], [2.521, 4.906, 6.785], [3.151, 4.893, 9.717], [9.204, 2.956, 9.275], [5.496, 10.131, 12.095], [8.826, 8.504, 9.72], [9.664, 2.288, 13.022], [1.002, 9.602, 12.695], [1.742, 5.54, 10.224], [6.696, 6.534, 15.514], [4.657, -0.363, 14.529], [4.399, 2.02, 8.081], [7.486, 9.611, 6.027], [4.139, 2.125, 9.693], [3.613, 6.526, 13.712], [3.573, 0.774, 10.375], [7.928, -0.053, 13.325], [7.993, 0.663, 5.886], [10.472, 0.589, 6.27], [8.596, 8.468, 5.613], [4.398, 9.978, 10.899], [7.224, 6.325, 10.407], [9.773, 7.464, 6.169], [3.448, 8.718, 5.125], [9.188, 4.302, 8.298], [1.495, 9.716, 14.264], [3.411, 1.947, 6.784], [8.368, 7.397, 10.815], [0.634, 7.739, 5.279], [0.327, 2.926, 12.059], [2.069, 1.305, 7.442], [3.155, 9.015, 11.316], [1.446, 7.076, 12.26], [7.151, 9.992, 11.986], [0.677, 5.909, 11.424], [7.902, 3.173, 10.173], [2.666, 6.396, 6.077], [0.243, 10.16, 8.666], [7.677, 8.445, 11.873], [3.078, 3.308, 10.001], [0.364, 4.567, 12.25], [9.349, 5.873, 6.096], [5.522, 9.76, 9.738], [1.631, 8.566, 11.601], [0.911, 8.342, 10.168], [8.902, 1.745, 8.164], [5.511, 2.434, 10.454], [9.834, 4.478, 6.81], [4.569, 5.443, 10.293], [6.976, 2.202, 11.039], [10.418, 2.733, 10.412], [1.863, 9.152, 6.965], [10.144, 7.732, 7.746], [6.03, 9.548, 5.254], [9.42, 3.087, 6.004], [0.948, 4.583, 6.959], [9.185, 1.55, 6.564], [3.348, 5.159, 8.142], [5.642, 6.648, 10.214], [7.209, 9.273, 7.59], [2.166, 7.961, 5.85], [7.532, 0.658, 10.893], [10.281, 8.675, 9.059], [9.68, 6.504, 11.126], [1.078, 0.036, 7.326], [4.611, 9.432, 7.434], [5.838, 8.989, 8.388], [5.655, 7.423, 8.777], [0.779, 1.964, 17.72], [3.226, 5.023, 17.94], [1.625, 3.429, 23.577], [6.315, 3.891, 15.106], [8.211, -0.209, 19.258], [4.064, -0.08, 23.627], [1.765, 1.773, 19.48], [8.311, 3.524, 19.684], [1.66, 1.682, 21.62], [5.778, 3.37, 19.908], [1.624, -0.072, 23.573], [6.876, 6.923, 23.578], [0.7, 0.006, 19.919], [5.501, 3.423, 22.104], [0.253, 3.425, 22.101], [8.169, 5.172, 23.201], [0.46, 3.392, 19.892], [7.289, 1.704, 19.42], [1.435, 5.441, 14.936], [1.931, 5.164, 19.502], [10.269, 3.646, 15.936], [4.066, 3.422, 23.628], [5.501, -0.079, 22.105], [9.314, -0.076, 23.629], [2.95, 6.972, 19.505], [1.662, 8.673, 21.619], [2.991, 3.462, 19.842], [9.317, 3.424, 23.627], [1.411, 8.226, 14.896], [0.468, 6.85, 20.03], [9.633, 1.676, 21.811], [8.644, 1.878, 17.894], [3.944, 2.838, 16.225], [8.168, 8.671, 23.203], [9.638, 8.677, 21.814], [4.384, 1.671, 21.814], [7.045, 8.668, 19.504], [3.481, 1.519, 18.476], [6.911, 5.174, 21.618], [9.636, 5.174, 21.808], [5.623, 8.524, 18.058], [4.371, 3.399, 18.286], [8.266, 7.027, 19.634], [9.755, 3.508, 18.133], [8.166, 1.673, 23.204], [4.386, 8.67, 21.811], [6.912, 8.668, 21.62], [6.876, 3.426, 23.574], [1.626, 6.922, 23.571], [5.776, 2.066, 15.674], [1.662, 5.17, 21.615], [9.834, 6.83, 18.364], [0.537, 5.242, 18.045], [4.386, 5.171, 21.811], [0.25, -0.073, 22.104], [5.764, -0.013, 19.925], [3.117, -0.95, 18.763], [5.712, 5.142, 17.994], [1.636, 8.639, 19.539], [4.734, -0.062, 18.131], [9.318, 6.922, 23.624], [0.734, 0.293, 15.208], [0.253, 6.923, 22.099], [5.504, 6.921, 22.104], [2.917, 5.171, 23.2], [2.916, 1.673, 23.202], [4.066, 6.921, 23.628], [7.086, 5.181, 19.46], [2.918, 8.67, 23.202], [6.91, 1.672, 21.621], [6.873, -0.078, 23.574], [4.436, 6.751, 18.139], [6.259, 5.956, 13.021], [8.249, 8.504, 17.287], [5.725, 6.843, 19.979], [7.055, 5.163, 14.331], [8.166, 1.661, 13.633], [5.084, 7.262, 13.157], [7.831, 1.658, 15.322], [10.195, 5.19, 15.164], [8.057, 7.216, 16.214], [4.918, -0.099, 16.134], [0.366, 8.522, 17.991], [3.064, -0.338, 14.21], [3.489, 7.22, 16.423], [9.746, 6.737, 16.018], [7.047, 2.608, 12.615], [5.978, 1.771, 17.785], [9.834, 0.063, 17.357], [2.515, 6.878, 15.04], [8.462, 5.276, 17.805], [5.333, 8.678, 14.178], [8.797, 5.231, 14.068], [5.216, 1.086, 14.063], [1.806, 2.446, 15.158]]}, "notes_on_the_results": {"known_limit": "Where our DFT code holds a lanthanide's 4f shell in the core, it uses pslibrary's PAW files with an added f projector. That projector was set by agreement with VASP, so a repeat in VASP isn't wholly independent. "}, "run_times": ["melt and quench of 2 cells with the learned potential PET-MAD, 64 runs (167 atoms): 2,065 to 4,726 s each on 4 vCPUs (AMD EPYC, Intel Xeon).", "r²SCAN relaxation in our DFT code, 127 runs (167 atoms): 105 to 1,175 s each on 16 vCPUs (AMD EPYC, Intel Xeon).", "HSE06 single point in our DFT code, 4 runs (167 atoms): 451 to 855 s each on 16 vCPUs (AMD EPYC)."]}